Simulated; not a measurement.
{"formula": "Si3N4", "crystal": "β-Si3N4", "space_group": "P6_3/m", "property": "how much a point defect lowers the lattice thermal conductivity", "of": {"defect": "Ti on Si's site", "site": "6h (0.1754, 0.406, 0.25)", "charge": 0, "unpaired_electrons": 0, "guest's_distance_from_that_site_in_r²SCAN_Å": 0.08, "masses_amu": {"Ti": 47.9, "Si": 28.1}, "1e20_per_cm3_as_percent_of_the_atoms": 0.1}, "series": ["Defects on Si's site in β-Si3N4, at a charge of 0, as scatterers of heat", "Ti on Si's site in β-Si3N4, at each charge, as a scatterer of heat", "Ti on Si's site in different crystals, at a charge of 0, as a scatterer of heat"], "method": {"programs": "VASP 6.6.1 for the forces, phono3py 4.13 for three-phonon scattering and the Boltzmann equation, FourPhonon 1.3 for four-phonon scattering, and our own scripts for the sum over the three lowest branches, isotope scattering (by Tamura's formula), relaxations, force constants and T-matrix", "steps": ["The defect's spin and starting structure were taken from a separate search of ours in VASP, among several structures.", "It was relaxed in r²SCAN in supercells of 84 and 210 sites, and from r²SCAN's structure in HSE06 and in PBEsol in 84, each at that method's own lattice constants. Its distances and stretching constants are given for the large supercell in r²SCAN, and for the small one in the other two.", "In each of those, force constants were calculated for the guest and its first neighbours, and for any far-moved or spin-bearing atoms and their neighbours, by moves of ±0.02 Å, with symmetry used for equivalent atoms. In r²SCAN's small supercell that was done for the nearest 17 atoms, out to about the second neighbours, and every method takes the outer ones' part from there. HSE06 and PBEsol take the change from the small supercell to the large one from r²SCAN. Further out, to about 9 Å, the change in the force constants comes from the defect's strain and the pure crystal's third-order constants.", "Each phonon's rate of scattering is the T-matrix's, which holds to all orders for one defect in an endless crystal (after Mingo and others, 2010). It's averaged over the defect's orientations, multiplied by the concentration, and added to the phonon's other rates. A rate that is given for a frequency is a weighted mean over the phonons within about 12% of it, each scaled to it as the fourth power (or within about 20% and as the square, for the pure crystal's). So near a sharp resonance it can be far from the rate at that very frequency. Mass and bonds interfere, so their separate parts don't add up to the whole. A resonance here is a frequency at which one scattering channel's phase shift rises through an odd multiple of π/2, where that channel scatters as strongly as it can. It may be sharp or very broad, and is counted only if the shift goes on by at least 0.1π before it falls back. The shifts are found with the crystal's spectrum smoothed over about 0.2% of its highest frequency, so a resonance that needs a sharper feature of that spectrum, such as a flat band's edge, isn't counted. In 200 tests on coarser grids of frequencies and wavevectors, 96% gave the same result within 3%. In the others the lowest resonance moved by up to 60%, or was found on only one grid.", "The pure crystal was relaxed in each method, at 0 K and with no thermal expansion. HSE06's was relaxed in r²SCAN with the hybrid's change in the forces and stress added, as found in a supercell of 84 atoms.", "Its harmonic force constants come from moving each atom by ±0.02 Å, in r²SCAN in a supercell of 210 atoms. HSE06's and PBEsol's are those, plus the method's own difference from r²SCAN in 84 atoms. Each supercell has one k-point, away from Γ, and a cutoff of 420 eV. The dipoles' long-range part has VASP's Born charges in PBEsol, and the electronic permittivity in r²SCAN from our DFT code. It's multiplied by 1.01 in HSE06 and 0.93 in PBEsol, as fitted to their distant force constants.", "Its third- and fourth-order constants were fitted to the forces in small, randomly shaken supercells, in r²SCAN and in PBEsol. HSE06 has no fit of its own. It takes r²SCAN's, with the third order multiplied by 1.01, the ratio of the two methods' cubic forces in one shaken supercell.", "The conductivity is the lattice's alone, with three-phonon, four-phonon and natural isotope scattering, and is a mean over directions unless one is named. Relaxation times were summed over a mesh of 1,701 wavevectors, except in the three lowest branches, which our own script summed over 6,000 distinct ones that crowd towards Γ. There the three- and four-phonon rates are interpolated, with the three-phonon ones near Γ calculated on meshes two and four times as fine. For longer waves than were calculated, both are taken to fall as the square of the frequency. What the full solution of the Boltzmann equation adds to the relaxation times' result was taken from a mesh of 275 wavevectors, and the tunnelling between branches was added."], "known_error": "This method missed our pass mark against measurements at 300 K. For 11 impurities that give few free carriers, r²SCAN's added thermal resistivity is typically off by a factor of 1.6, either way, where the mark was 1.5. The worst three are off by 2.5 to 3, and the conductivity itself typically by 22%. Of 21 pairs of their samples that differ clearly, 15 are in the right order. A twelfth impurity gave no result. The change in the force constants is cut off beyond the nearest atoms, in every method alike. Against r²SCAN's own forces for a frozen sound wave, on ten dopants, that put the bonds' part of the scattering off by about 10% in the middle of the acoustic band, and by a typical factor of 1.5 (2.7 at worst) at the lowest frequencies tested, either way. Against published calculations of 12 defects, r²SCAN's added resistivity is within 40% for nine. For three shallow dopants it's about two to four times smaller than theirs, which we haven't explained."}, "results": {"r²SCAN": {"mean_conductivity_at_300_K_W_per_m_K": {"pure": 208, "1e17 per cm³": 208, "1e18 per cm³": 205, "1e19 per cm³": 182, "1e20 per cm³": 110, "1e21 per cm³": 47.5}, "defects_per_cm3_that_lower_it_by": {"a tenth": 7.6e+18, "half": 1.2e+20}, "with_1e20_defects_per_cm3": {"fall_at_300_K_percent": 47, "added_thermal_resistivity_at_300_K_m_K_per_kW": 4.3, "conductivity_at_300_K_with_part_of_the_scattering_W_per_m_K": {"the change of mass alone": 172, "the change of the bonds alone": 130}, "other_conductivities_W_per_m_K": {"across c, at 300 K": {"pure": 143, "with_defects": 84.4}, "along c, at 300 K": {"pure": 337, "with_defects": 162}, "at 200 K": {"pure": 395, "with_defects": 165}, "at 400 K": {"pure": 137, "with_defects": 84.0}, "at 600 K": {"pure": 80.8, "with_defects": 57.8}, "with boundaries that limit free paths to 20 nm, at 300 K": {"pure": 25.1, "with_defects": 18.9}, "with boundaries that limit free paths to 100 nm, at 300 K": {"pure": 66.8, "with_defects": 37.8}, "with boundaries that limit free paths to 1000 nm, at 300 K": {"pure": 143, "with_defects": 67.6}}, "below_which_half_of_the_heat_is_carried_by_relaxation_times_at_300_K": {"frequency_THz": {"pure": 5.0}, "free_path_nm": {"pure": 260}}, "mean_scattering_rates_of_phonons_at_300_K_per_ns": {"2 THz": {"by_the_defects": 0.64, "by_their_mass_alone": 0.068, "by_their_bonds_alone": 0.49, "in_the_pure_crystal": 5.8}, "3 THz": {"by_the_defects": 8.4, "by_their_mass_alone": 0.5, "by_their_bonds_alone": 5.8, "in_the_pure_crystal": 13}, "4 THz": {"by_the_defects": 19, "by_their_mass_alone": 1.4, "by_their_bonds_alone": 9.3, "in_the_pure_crystal": 17}, "6 THz": {"by_the_defects": 150, "by_their_mass_alone": 12, "by_their_bonds_alone": 67, "in_the_pure_crystal": 37}, "8 THz": {"by_the_defects": 120, "by_their_mass_alone": 28, "by_their_bonds_alone": 97, "in_the_pure_crystal": 52}, "12 THz": {"by_the_defects": 94, "by_their_mass_alone": 23, "by_their_bonds_alone": 76, "in_the_pure_crystal": 86}}}, "lowest_resonance": {"frequency_THz": 5.4}, "the_guest's_neighbours": [{"to": "3 N", "distance_Å": 1.88, "stretching_constant_eV_per_Å2": 17.2}, {"to": "1 N", "distance_Å": 1.89, "stretching_constant_eV_per_Å2": 16.3}], "Si's_neighbours_in_the_pure_crystal": [{"to": "4 N", "distance_Å": 1.73, "stretching_constant_eV_per_Å2": 15.8}], "principal_stiffnesses_against_moving_that_atom_alone_eV_per_Å2": {"Ti": [27.7, 32.6, 39.0], "Si in the pure crystal": [33.6, 36.5, 38.8]}}, "HSE06": {"mean_conductivity_at_300_K_W_per_m_K": {"pure": 207, "1e17 per cm³": 207, "1e18 per cm³": 204, "1e19 per cm³": 182, "1e20 per cm³": 111, "1e21 per cm³": 48.0}, "defects_per_cm3_that_lower_it_by": {"a tenth": 8e+18, "half": 1.2e+20}, "with_1e20_defects_per_cm3": {"fall_at_300_K_percent": 46, "added_thermal_resistivity_at_300_K_m_K_per_kW": 4.2, "conductivity_at_300_K_with_part_of_the_scattering_W_per_m_K": {"the change of mass alone": 171, "the change of the bonds alone": 132}, "other_conductivities_W_per_m_K": {"across c, at 300 K": {"pure": 143, "with_defects": 85.1}, "along c, at 300 K": {"pure": 336, "with_defects": 164}, "at 200 K": {"pure": 391, "with_defects": 166}, "at 400 K": {"pure": 137, "with_defects": 85.0}, "at 600 K": {"pure": 81.0, "with_defects": 58.5}, "with boundaries that limit free paths to 20 nm, at 300 K": {"pure": 25.3, "with_defects": 19.3}, "with boundaries that limit free paths to 100 nm, at 300 K": {"pure": 67.2, "with_defects": 38.7}, "with boundaries that limit free paths to 1000 nm, at 300 K": {"pure": 143, "with_defects": 68.9}}, "below_which_half_of_the_heat_is_carried_by_relaxation_times_at_300_K": {"frequency_THz": {"pure": 5.0}, "free_path_nm": {"pure": 260}}, "mean_scattering_rates_of_phonons_at_300_K_per_ns": {"2 THz": {"by_the_defects": 0.61, "by_their_mass_alone": 0.067, "by_their_bonds_alone": 0.47, "in_the_pure_crystal": 6.0}, "3 THz": {"by_the_defects": 8.0, "by_their_mass_alone": 0.5, "by_their_bonds_alone": 5.5, "in_the_pure_crystal": 13}, "4 THz": {"by_the_defects": 18, "by_their_mass_alone": 1.4, "by_their_bonds_alone": 8.8, "in_the_pure_crystal": 17}, "6 THz": {"by_the_defects": 140, "by_their_mass_alone": 12, "by_their_bonds_alone": 61, "in_the_pure_crystal": 37}, "8 THz": {"by_the_defects": 120, "by_their_mass_alone": 27, "by_their_bonds_alone": 92, "in_the_pure_crystal": 53}, "12 THz": {"by_the_defects": 92, "by_their_mass_alone": 23, "by_their_bonds_alone": 73, "in_the_pure_crystal": 86}}}, "lowest_resonance": {"frequency_THz": 6.6}, "the_guest's_neighbours": [{"to": "4 N", "distance_Å": 1.87, "stretching_constant_eV_per_Å2": 16.8}], "Si's_neighbours_in_the_pure_crystal": [{"to": "4 N", "distance_Å": 1.73, "stretching_constant_eV_per_Å2": 16.1}], "principal_stiffnesses_against_moving_that_atom_alone_eV_per_Å2": {"Ti": [28.0, 32.9, 39.4], "Si in the pure crystal": [33.9, 37.0, 39.3]}}, "PBEsol": {"mean_conductivity_at_300_K_W_per_m_K": {"pure": 165, "1e17 per cm³": 164, "1e18 per cm³": 162, "1e19 per cm³": 146, "1e20 per cm³": 90.7, "1e21 per cm³": 38.8}, "defects_per_cm3_that_lower_it_by": {"a tenth": 8.7e+18, "half": 1.3e+20}, "with_1e20_defects_per_cm3": {"fall_at_300_K_percent": 45, "added_thermal_resistivity_at_300_K_m_K_per_kW": 5.0, "conductivity_at_300_K_with_part_of_the_scattering_W_per_m_K": {"the change of mass alone": 140, "the change of the bonds alone": 106}, "other_conductivities_W_per_m_K": {"across c, at 300 K": {"pure": 113, "with_defects": 68.7}, "along c, at 300 K": {"pure": 267, "with_defects": 134}, "at 200 K": {"pure": 306, "with_defects": 133}, "at 400 K": {"pure": 110, "with_defects": 69.6}, "at 600 K": {"pure": 65.5, "with_defects": 48.0}, "with boundaries that limit free paths to 20 nm, at 300 K": {"pure": 23.3, "with_defects": 17.8}, "with boundaries that limit free paths to 100 nm, at 300 K": {"pure": 59.0, "with_defects": 34.7}, "with boundaries that limit free paths to 1000 nm, at 300 K": {"pure": 118, "with_defects": 59.5}}, "below_which_half_of_the_heat_is_carried_by_relaxation_times_at_300_K": {"frequency_THz": {"pure": 4.9}, "free_path_nm": {"pure": 210}}, "mean_scattering_rates_of_phonons_at_300_K_per_ns": {"2 THz": {"by_the_defects": 0.92, "by_their_mass_alone": 0.083, "by_their_bonds_alone": 0.7, "in_the_pure_crystal": 7.8}, "3 THz": {"by_the_defects": 9.5, "by_their_mass_alone": 0.56, "by_their_bonds_alone": 6.2, "in_the_pure_crystal": 17}, "4 THz": {"by_the_defects": 23, "by_their_mass_alone": 1.5, "by_their_bonds_alone": 11, "in_the_pure_crystal": 21}, "6 THz": {"by_the_defects": 140, "by_their_mass_alone": 14, "by_their_bonds_alone": 78, "in_the_pure_crystal": 45}, "8 THz": {"by_the_defects": 110, "by_their_mass_alone": 23, "by_their_bonds_alone": 86, "in_the_pure_crystal": 66}, "12 THz": {"by_the_defects": 78, "by_their_mass_alone": 23, "by_their_bonds_alone": 58, "in_the_pure_crystal": 110}}}, "lowest_resonance": {"frequency_THz": 5.1}, "the_guest's_neighbours": [{"to": "3 N", "distance_Å": 1.88, "stretching_constant_eV_per_Å2": 16.7}, {"to": "1 N", "distance_Å": 1.89, "stretching_constant_eV_per_Å2": 15.5}], "Si's_neighbours_in_the_pure_crystal": [{"to": "4 N", "distance_Å": 1.74, "stretching_constant_eV_per_Å2": 15.6}], "principal_stiffnesses_against_moving_that_atom_alone_eV_per_Å2": {"Ti": [25.9, 31.3, 37.5], "Si in the pure crystal": [31.8, 35.1, 37.2]}}}, "agreement": "At 300 K, 1e20 of these defects per cm³ lower the mean conductivity by 47% in r²SCAN, 46% in HSE06 and 45% in PBEsol. So the methods agree closely on the added resistivity, whose largest value is 1.19 times the smallest. Beside that of the Si that it replaces, the guest's mean stiffness is 9% lower in r²SCAN, 9% lower in HSE06 and 9% lower in PBEsol. In every method the change of the bonds alone scatters more than that of mass. The lowest resonance is at 5.4 THz in r²SCAN, 6.6 THz in HSE06 and 5.1 THz in PBEsol.", "structure": {"host": {"cell_in_Å": {"r²SCAN": {"a": 7.605, "c": 2.906}, "HSE06": {"a": 7.598, "c": 2.902}, "PBEsol": {"a": 7.626, "c": 2.911}}, "sites_in_r²SCAN": [["Si", "6h", 0.1754, 0.406, 0.25], ["N", "2c", 0.3333, 0.6667, 0.25], ["N", "6h", 0.3303, 0.299, 0.25]], "starting_structure": "a measured one from the Crystallography Open Database"}, "the_guest's_place_in_r²SCAN_as_fractions_of_the_cell": [0.165, 0.406, 0.25], "nearby_atoms_in_r²SCAN_in_Å_from_the_guest_with_x_along_a_and_y_in_the_plane_of_a_and_b": [["Ti", 0.0, 0.0, 0.0], ["N", 0.32, 1.85, 0.0], ["N", -0.81, -0.53, 1.61], ["N", -0.81, -0.53, -1.61], ["N", 1.74, -0.74, 0.0], ["Si", 0.08, -0.01, -2.96], ["Si", 0.08, -0.01, 2.96], ["N", -2.45, 1.69, 0.0], ["Si", -1.1, 2.8, 0.0], ["Si", -2.18, -1.55, 1.49], ["Si", -2.18, -1.55, -1.49], ["Si", 1.92, 2.45, 0.0], ["Si", 2.52, -1.17, 1.47], ["Si", 2.52, -1.17, -1.47], ["N", -2.1, -2.46, 0.0]]}, "notes": {"on all the methods": ["These values are for this defect alone, spread at random, with no clusters or precipitates. The higher concentrations may be far more than the crystal can dissolve.", "In r²SCAN the defect has less symmetry in the small supercell than in the large one. So where HSE06 and PBEsol split neighbours or stiffnesses that are alike in r²SCAN, that's probably their small supercell's doing.", "Spin–orbit coupling is left out.", "In r²SCAN, the added resistivity at 1e20 per cm³ changes by 0.99% without the finest mesh of wavevectors, by relaxation times, and by 2.9% if the second neighbours' own force constants come from the strain alone.", "Our conductivity of pure β-Si3N4 is about twice the measured one in r²SCAN and HSE06, and 1.5 times in PBEsol. Li and others (1999) found 69 W/(m K) across c and 180 along it, in single grains of a ceramic, and Tatsumi, Togo and Tanaka (arXiv:1612.08480), who quote that, calculated nearly the same. We haven't explained the gap, though fresh force constants in PBEsol gave our own value again within 5%. So our conductivities, and the shares by which defects lower them, may be much too high.", "The pure crystal's own force constants and scattering rates were calculated once beforehand, in 600 core-hours, which the runs below leave out."]}, "run_times": ["r²SCAN relaxation in VASP (84 atoms): 278 s on 16 vCPUs (AMD EPYC).", "r²SCAN force constants in VASP, 3 runs (84 atoms): 899 to 4,327 s each on 16 vCPUs (AMD EPYC).", "the change in the force constants, and the supercell's stability, 4 runs: 2 to 3 s each on 4 vCPUs (AMD EPYC, Intel Xeon).", "r²SCAN relaxation in VASP (210 atoms): 754 s on 32 vCPUs (AMD EPYC).", "r²SCAN force constants in VASP, 4 runs (210 atoms): 985 to 1,853 s each on 32 vCPUs (AMD EPYC).", "the T-matrix, and the Boltzmann equation in phono3py, 3 runs: 131 to 234 s each on 16 vCPUs (AMD EPYC).", "the scattering's phase shifts, for any resonances, 3 runs: 87 to 107 s each on 16 vCPUs (AMD EPYC).", "HSE06 relaxation in VASP (84 atoms): 389 s on 16 vCPUs (AMD EPYC).", "HSE06 force constants in VASP, 3 runs (84 atoms): 910 to 2,029 s each on 16 vCPUs (AMD EPYC).", "PBEsol relaxation in VASP (84 atoms): 93 s on 16 vCPUs (AMD EPYC).", "PBEsol force constants in VASP (84 atoms): 753 s on 16 vCPUs (Intel Xeon)."]}